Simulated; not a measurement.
{"formula": "EuNiGe", "space_group": "P2_1/c", "property": "Mössbauer parameters", "of": {"nucleus": "151Eu"}, "method": {"name": "r²SCAN", "program": "dft", "known_error": "In our tests its isomer shifts missed 26 measured ones by 1.3 mm/s on average, of a range of 14."}, "notes": ["The parameters are for atoms at rest. Velocities are for the γ ray of 21.54 keV. The coupling is eQVzz, for the ground level's tabulated quadrupole moment Q of +903 mb (Stone, IAEA, INDC(NDS)-0833, 2021).", "The isomer shift is against EuF₃, from the density at the nucleus by a straight line that is fitted to the measured shifts of 26 sites. It spreads the shifts of Eu(II) about half as widely again as they are measured. For Eu(III) it has held only in oxides and a fluoride. Beside Cl and Br, r²SCAN left that ion partly divalent, and its shift 4 mm/s too low. We haven't compared this nucleus's calculated couplings with measured ones.", "Spin–orbit coupling is left out, which can move the gradients at and beside Eu. In our tests it moved some heavy elements' by next to nothing, and Bi's in Bi₂Se₃ by over half.", "The gradients are those of the magnetic state, whose order, uneven filling of the orbitals or slight distortion can give a site a gradient or an asymmetry that the structure's symmetry forbids.", "In a metal, Eu that is really trivalent or of intermediate valence can come out too nearly divalent, with a shift that is several mm/s too low.", "The remaining notes are on the crystal's structure and ground state.", "r²SCAN puts Eu's filled 4f levels too high, which narrows the gap of a compound of divalent Eu or closes it, and its volume can be 5% too small. It also binds trivalent Eu too weakly, by about 0.6 eV for each Eu atom beyond its usual error, in our test against measurement.", "r²SCAN can choose the wrong magnetic order in a metal."], "values": {"sites": {"Eu": {"isomer_shift_mm_per_s": -7.6, "quadrupole_coupling_mm_per_s": -4.2, "Vzz_1e21_V_per_m2": -3.34, "asymmetry": 0.16, "Vzz_axis": "towards a neighbouring Ni"}}}, "structure": {"cell": {"a": 6.101, "b": 6.156, "c": 7.513, "beta": 120.46}, "sites": [["Eu", "4e", 0.1975, 0.1394, 0.394], ["Ni", "4e", 0.3868, 0.5952, 0.3262], ["Ge", "4e", 0.2752, 0.6455, 0.5765]], "relaxed_in": "r²SCAN", "starting_structure": "a calculated one from the Materials Project"}, "ground_state": {"method": "r²SCAN", "program": "dft", "energy_above_hull_meV_per_atom": 0, "magnetic_order": "ferromagnetic"}, "notes_on_the_results": {"notes": ["No hyperfine field is given, since in our tests at Eu and Gd its contact part was 3 to 8 times the whole measured field."]}, "run_times": {"this_property": ["r²SCAN single point with electric field gradients, 2 runs (12 atoms, spin-polarised): 1.7 min (336 k-points) and 3.4 min (840 k-points) on 16 vCPUs (AMD EPYC)."]}}